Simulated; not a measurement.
{"formula": "FeS", "space_group": "P4/nmm", "property": "altermagnetism and spin splitting", "method": {"name": "r²SCAN+rVV10", "program": "dft", "known_error": "Its classing of a given order agreed with a second analysis for all 137 antiferromagnets in our tests, so it is as sure as the calculated order and structure."}, "notes": ["In the calculated order, spins are opposed in half of the Fe–Fe pairs at 2.70 Å and in all at 3.82 Å. The real crystal's pattern can be another.", "The remaining notes are on the crystal's structure and ground state.", "In square sheets of Fe in tetrahedra, r²SCAN gives moments that are too large, and often a gap. Real crystals with such sheets are mostly metals, with smaller moments or, as in FeSe and LiFeAs, no magnetic order.", "r²SCAN+rVV10 can choose the wrong magnetic order, or give one to a crystal that really has none."], "caution": "The crystal's structure or ground state is in some doubt; see the notes after the results.", "structure": {"origin_choice": 2, "cell": {"a": 3.824, "c": 5.024}, "sites": [["Fe", "2a", 0.75, 0.25, 0], ["S", "2c", 0.25, 0.25, 0.2506]], "relaxed_in": "r²SCAN+rVV10", "starting_structure": "a measured one from the Crystallography Open Database"}, "values": {"is_altermagnet": false, "largest_spin_moment_within_a_sphere_μB": 2.93}, "measured": ["Measured on FeS (hexagonal): ordered moment 4 μB (for Fe, neutron diffraction).", "Measured on FeS (P-62c): ordered moment 3.21 μB (for Fe)."], "ground_state": {"method": "r²SCAN+rVV10", "program": "dft", "energy_above_hull_meV_per_atom": 0, "magnetic_order": "antiferromagnetic"}, "notes_on_the_results": {"notes": ["It isn't an altermagnet, since a translation takes one spin's atoms to the other's, which makes the two spins' bands the same at every k-point. None of the orders that were searched is one.", "The remaining notes are on the crystal's structure and ground state.", "Its volume ends 8% larger than in the measured structure from which it began, which is beyond the usual error.", "Only estimates put some other structures of this formula higher, so one may still be lower. They rest partly on stored DFT results in the DFT code's r²SCAN, shifted by a fit to the scale of the DFT code's r²SCAN+rVV10, and partly on a structure that a learned potential relaxed, and DFT didn't.", "In its magnetic order, a distortion strains the crystal by up to 2.0%, which is averaged out in the structure that is given."]}}